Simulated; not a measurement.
{"formula": "Cu12Ga3Ge", "space_group": "P4/mmm", "property": "orbital make-up of the electronic states", "method": {"name": "r²SCAN, with Löwdin's projections of the states", "program": "our DFT code", "known_error": "In our tests on 61 crystals, our DFT code and VASP agreed within 0.05 eV on a centre and 1 point on a share nine times in ten, but another choice of orbitals often changes a share by 10 to 60% of itself, and typically moves a centre by 0.1 eV, or by 0.3 for an early metal's d and 0.7 for a metal's p."}, "notes": ["Our DFT code projects the states on free atoms' orbitals, made orthogonal by Löwdin's method, and our own script averages over energy, so counts and shares are approximate.", "A shell's centre is the mean energy of the middle 80% of its filled states, over all its element's atoms, and its marks are the means around their 10% and 90% points. Its count includes its share of the bonds, so a formally empty shell has one too.", "Energies are from the Fermi level, and states are counted down to −12 eV, or −17 for Ga 4s, Ga 4p, Ge 4s and Ge 4p. A shell may have gaps between its marks, so its centre is a mean and needn't be a level. Weight in a distant band can pull a mark far out, and the centre too.", "Densities of states are of both spins, and are converged to about 5%, except beside narrow peaks and in dips. Those at the Fermi level are averaged over about 0.1 eV, so beside a steep edge they take in its tail.", "The rest of the states lies in shells that aren't named, such as most elements' outer s, or in no orbital, as between the atoms. Most metals' empty p shells aren't projected on, so their neighbours' counts and shares take in part of that weight."], "values": {"filled_shells": {"Cu 3d": {"electrons_per_atom": 9.7, "centre_eV": -3.43, "lower_mark_eV": -4.8, "upper_mark_eV": -2.3}, "Ga 4s": {"electrons_per_atom": 1.3, "centre_eV": -7.23, "lower_mark_eV": -10.1, "upper_mark_eV": -1.7}, "Ga 4p": {"electrons_per_atom": 2.8, "centre_eV": -4.14, "lower_mark_eV": -7.8, "upper_mark_eV": -0.6}, "Ge 4s": {"electrons_per_atom": 1.6, "centre_eV": -9.14, "lower_mark_eV": -11.7, "upper_mark_eV": -2.0}, "Ge 4p": {"electrons_per_atom": 3.4, "centre_eV": -4.28, "lower_mark_eV": -7.4, "upper_mark_eV": -0.6}}, "states_at_the_fermi_level_per_eV_per_atom": 0.29, "mean_states_per_eV_per_atom_in_ranges_from_the_fermi_level": {"−1.5 to 0 eV": 0.36, "−0.3 to 0 eV": 0.3, "0 to 0.3 eV": 0.28, "0 to 1.5 eV": 0.25}, "shares_at_the_fermi_level_percent": {"Ga 4p": 30, "Cu 3d": 27, "Ge 4p": 10, "Ga 4s": 6, "Ge 4s": 2, "the rest": 24}, "states_at_the_fermi_level_per_eV_per_atom_of_its_element": {"Cu 3d": 0.11, "Ga 4s": 0.09, "Ga 4p": 0.48, "Ge 4s": 0.1, "Ge 4p": 0.49}}, "structure": {"cell": {"a": 3.655, "c": 14.604}, "sites": [["Cu", "1a", 0, 0, 0], ["Cu", "1b", 0, 0, 0.5], ["Cu", "2g", 0, 0, 0.2501], ["Cu", "4i", 0, 0.5, 0.1248], ["Cu", "4i", 0, 0.5, 0.3746], ["Ga", "1c", 0.5, 0.5, 0], ["Ga", "2h", 0.5, 0.5, 0.2493], ["Ge", "1d", 0.5, 0.5, 0.5]], "relaxed_in": "r²SCAN", "starting_structure": "a calculated one from the Alexandria database"}, "ground_state": {"method": "r²SCAN", "program": "our DFT code", "energy_above_hull_meV_per_atom": 20, "magnetic_order": "none"}, "notes_on_the_results": {"notes": ["Within 1.5 eV of the Fermi level the density of states, per eV and atom and averaged over about 0.1 eV, is highest (0.46) at −1.15 eV. It stays above half of that from −1.53 to +1.33 eV, which reaches beyond those 1.5 eV. Within 1.5 eV of the Fermi level it is lowest (0.21) at the upper end of that range."]}, "run_times": {"this_property": ["Our DFT code, r²SCAN single point with density of states (16 atoms, 300 k-points, 1,620-point k-mesh for the density of states): 54 s on 16 vCPUs (Intel Xeon)."]}}